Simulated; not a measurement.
{"fragment": "CH3N(C)CH3", "formula": "C3H6N", "face": "W(110)", "about": "Part of a network of reactions for the thermal atomic layer deposition of W on itself. The slab was cut from the crystal at rev-vdW-DF2's lattice (a = 3.172 Å), and is 6.7 Å thick, with its lowest 50% of atoms held. In rev-vdW-DF2's tests of this slab with Cl, CO and an adatom, a finer k-mesh than the energies' moved an energy of adsorption by up to 0.04 eV (2.1%), a wider cell (where the site was the same) by 0.010 eV (0.5%), and more held layers by 0.02 eV (0.8%), where the percentages are of those energies' mean size.", "method": "Plane-wave PAW DFT. rev-vdW-DF2 made the structures and vibrations, from starts that learned potentials proposed, and r²SCAN+rVV10, optB88-vdW and RPBE are single points on those structures. optB88-vdW is close kin to rev-vdW-DF2, so their agreement shows little, and RPBE has no dispersion, so it binds large fragments too weakly. A star marks what is adsorbed. Each fragment is alone in its cell on a clean face, where a film that grows is crowded and rough. Energies are electronic, with no zero-point energy unless they say so. The slab is W64, with its lowest 32 atoms held, in a cell of 1.14 nm² by 25 Å, with a dipole correction. Its k-mesh is 3×3 for structures and 3×3 for energies, which are extrapolated from a Gaussian smearing of 0.2 eV. Each energy had a search for lower electronic states. rev-vdW-DF2's also tested for a magnet, and the other methods have spin only where it found one. Free molecules and solids were relaxed in rev-vdW-DF2 too, in cells and meshes of their own, and each method has one cutoff for them and the slab. Atoms count as bonded within 1.22 times the sum of their covalent radii plus 0.1 Å, and hollows of different stacking aren't told apart. Wavenumbers are with the slab held still, so by the reduced mass the stretch of a bond to one of its atoms is too low, by up to about half where that atom is much the lighter.", "search": "The learned potential PET-MAD relaxed 112 starts, which were made by docking it at random sites. It then tried 64 changes to the lowest. Another learned potential relaxed 144 more starts. DFT relaxed 4 of the proposed structures.", "known_errors": ["Against 9 binding energies of H, O and small molecules on Ru, Rh and Ir, derived from measurements, the mean absolute error was 0.33 eV (29% of the mean size) in rev-vdW-DF2, 0.49 (43%) in r²SCAN+rVV10, 0.33 (29%) in optB88-vdW and 0.29 (25%) in RPBE. In rev-vdW-DF2, all of them were too strong. RPBE's error is mostly that of NH₃ and two alkanes, which it binds too weakly or not at all. In rev-vdW-DF2, 7 differences between them of over 0.2 eV (0.61 on average) were 25% off, and 100% had the right sign. So rev-vdW-DF2 missed our pass mark (0.2 eV and 25%, with differences under 50% off and 85% right in sign). Trends between faces are barely tested. No measured case had a halogen, a precursor or a large ligand, or was on Mo or a compound.", "A random 75 early fragments were searched again, about three times as hard and from another seed. In rev-vdW-DF2 that found a state over 0.1 eV lower (3% of a mean formation energy) in 6 of them, by at most 0.8 eV. The larger ones among them had had about 50 to 65 starts on PET-MAD, where later ones have 112."], "formation_energy_eV": {"reaction": "3 CH4(g) + NH3(g) → CH3N(C)CH3* + 4.5 H2(g)", "rev-vdW-DF2": 1.65, "r²SCAN+rVV10": 1.84, "optB88-vdW": 1.68, "RPBE": 3.13, "range": "1.48 eV, 71% of their mean size (0.19 eV without RPBE)", "signs": "agree"}, "in_rev-vdW-DF2": {"bonded": "C to 3 W; N to 1 W", "bonds_to_the_slab_Å": {"C1–W(s)": [2.07, 2.12, 2.21], "N2–W(s)": [2.32]}, "own_bonds_Å": {"C1–N2": 1.42, "N2–C3": 1.48, "N2–C7": 1.48}, "bader_charge_e": -0.89, "bader_charges_e": {"C1": -0.58, "N2": -1.04, "C3": 0.31, "C7": 0.29}, "work_function_eV": {"clean": 5.02, "with_it": 4.22}, "d_band_centre_of_the_bonded_atoms_when_clean_eV": 0.0, "largest_move_of_a_slab_atom_Å": 0.08, "wavenumbers_cm-1": "94 111 149 202 236 248 284 366 452 541 558 841 986 1042 1066 1127 1139 1235 1365 1380 1404 1421 1431 1440 2855 2917 2944 2996 3027 3030", "poses_and_their_eV_above_it_on_the_structures_mesh": [["C to 3 W; N to 1 W", 0.0], ["C to 3 W", 0.06], ["C to 3 W; N to 1 W", 0.07]], "structure_Å": "C1 0.00 0.00 1.37; N2 -0.15 -1.08 2.28; C3 1.05 -1.50 3.04; H4 1.94 -1.47 2.39; H5 1.23 -0.80 3.87; H6 0.91 -2.52 3.42; C7 -1.32 -1.05 3.19; H8 -1.12 -0.38 4.04; H9 -2.20 -0.69 2.63; H10 -1.51 -2.07 3.55; W(s) 1.39 0.84 0.07; W(s) -1.41 0.90 0.06; W(s) -0.44 -1.74 0.08"}, "run_times": ["a search for a fragment's poses with the learned potential PET-MAD (74 atoms): 236 s on 16 vCPUs (AMD EPYC).", "relaxations with a learned potential, and not DFT (74 atoms): 22 s on one shared H100.", "rev-vdW-DF2 relaxation of a slab, 5 runs (64 to 74 atoms): 78 to 641 s each on 16 vCPUs (AMD EPYC, Intel Xeon).", "rev-vdW-DF2 single point on a slab, with a search for lower electronic states, 4 runs (64 to 74 atoms): 122 to 877 s each on 16 vCPUs (AMD EPYC, Intel Xeon).", "r²SCAN+rVV10 single point on a slab, with a search for lower electronic states, 2 runs (64 to 74 atoms): 151 to 479 s each on 16 vCPUs (AMD EPYC, Intel Xeon).", "optB88-vdW single point on a slab, with a search for lower electronic states, 2 runs (64 to 74 atoms): 45 to 136 s each on 16 vCPUs (AMD EPYC, Intel Xeon).", "RPBE single point on a slab, with a search for lower electronic states, 2 runs (64 to 74 atoms): 29 to 50 s each on 16 vCPUs (AMD EPYC).", "rev-vdW-DF2 force constants of an adsorbate by finite differences in the DFT code, 2 runs (74 atoms): 767 to 927 s each on 16 vCPUs (AMD EPYC)."]}